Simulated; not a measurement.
{"formula": "Mg3WO6", "space_group": "R-3", "property": "point defect", "of": {"defect": "W vacancy", "site": ["W", "3b", 0, 0, 0.5]}, "method": {"name": "r²SCAN supercell at one k-point, searched from several starting structures in PBEsol, relaxed in VASP, given its energies by single points in our DFT code, corrected for its size, and set against HSE06's band edges", "program": "VASP 6.6.1 for the supercells' structures, with our DFT code for their energies, our DFT code for the band edges and the permittivity, our DFT code for the search for higher spins, and pydefect 0.10.1 for the correction", "known_error": "This sort of defect wasn't checked systematically, but donors' levels deeper than 0.1 eV were 0.4 eV from measured ones on average, and anion vacancies' 0.6 eV; formation energies were 0.5 eV off for Schottky and Frenkel pairs, nearly all in halides, and a like calculation of neutral oxygen vacancies was 0.8 eV off. All those tests but the oxygen vacancies' had VASP's energies for the supercells, and not our DFT code's. For those energies the cells weren't relaxed again in our DFT code, which would usually change the energies only slightly."}, "notes": ["The remaining notes are on the crystal's structure and ground state.", "In a wide-gap oxide of Ti, V, Nb, Ta, Mo or W, the gap in r²SCAN is typically 0 to 15% below the measured edge of absorption, by our tests.", "With spin–orbit coupling a gap in r²SCAN is usually too narrow, so it needn't be nearer the real one than the gap without."], "caution": "Some of these results are doubtful; see the notes after them.", "values": {"host_band_gap_eV": 4.81, "stable_charges": null, "transition_levels": [{"charges": "+4/+3", "above_valence_band_eV": 1.07, "below_conduction_band_eV": 3.74}, {"charges": "+3/+2", "above_valence_band_eV": null, "below_conduction_band_eV": null}, {"charges": "+2/0", "above_valence_band_eV": null, "below_conduction_band_eV": null}, {"charges": "0/-1", "above_valence_band_eV": null, "below_conduction_band_eV": null}, {"charges": "-1/-2", "above_valence_band_eV": 2.13, "below_conduction_band_eV": 2.67}, {"charges": "-2/-4", "above_valence_band_eV": 3.21, "below_conduction_band_eV": 1.6}, {"charges": "-4/-5", "above_valence_band_eV": 3.38, "below_conduction_band_eV": 1.42}, {"charges": "-5/-6", "above_valence_band_eV": null, "below_conduction_band_eV": null}], "formation_energy_with_fermi_level_at_valence_band_top_eV": {"+4": 2.11, "+3": 3.18, "+2": null, "+1": 7.3, "0": null, "-1": 11.0, "-2": 13.13, "-3": 16.4, "-4": 19.55, "-5": 22.93, "-6": null}, "formation_energy_with_fermi_level_in_mid_gap_eV": null, "growth_for_these_energies": {"favours_the_defect": "most", "chemical_potentials_from_elements_at_0_K_eV": {"W": -6.68}, "in_equilibrium_with": ["the phases into which the crystal would decompose, in its place", "O₂ gas at 1000 K and 1 bar", "solid MgO from the Materials Project", "solid MgWO₄ from the Materials Project"]}, "opposite_growth": {"chemical_potentials_from_elements_at_0_K_eV": {"W": 0.0}, "in_equilibrium_with": ["the phases into which the crystal would decompose, in its place", "elemental W"], "adds_to_formation_energy_eV": 6.68}, "unpaired_electrons": {"+4": 2, "+3": 1, "+2": 2, "0": 2, "-1": 1, "-2": 0, "-4": 2, "-5": 1, "-6": 0}}, "structure": {"cell": {"a": 8.619, "c": 10.155}, "sites": [["Mg", "18f", 0.0423, 0.2698, 0.2075], ["W", "3a", 0, 0, 0], ["W", "3b", 0, 0, 0.5], ["O", "18f", 0.0211, 0.1862, 0.8859], ["O", "18f", 0.0248, 0.1979, 0.3974]], "relaxed_in": "r²SCAN", "starting_structure": "a calculated one from the Alexandria database"}, "ground_state": {"method": "r²SCAN", "program": "our DFT code", "energy_above_hull_meV_per_atom": 33, "magnetic_order": "none"}, "notes_on_the_results": {"notes": ["Charges from +4 to −6 were calculated, in a supercell of 80 atoms whose images lie 10.2 Å apart. There, at one mean-value k-point, away from Γ, VASP relaxed 89 defect structures with PBEsol, and then, with r²SCAN, the best at each charge that the defect held. A relaxation stops, often at its first step in the second functional, once it is predicted to gain under 4 meV more in the first or 8 meV in the second, and that gain is counted. One that runs out of steps may have up to 50 meV left. The size correction (after Kumagai and Oba) uses a static permittivity of 15 to 22 by axis. Of two sites it is on the one that is lowest in PBEsol at a charge of −6. Its other charges were started only there, and on another site its levels may differ.", "Aligned by the mean electrostatic potential, HSE06's valence-band top lies 0.76 eV below r²SCAN's, and its conduction-band bottom 0.40 eV above r²SCAN's, whose gap is 3.65 eV with the supercell's settings. These values leave out spin–orbit coupling, which narrows the ground state's gap by 0.10 eV. Unless it is said below, a deep level stays put while those edges move, so its depth changes by that edge's shift.", "The formation energies and levels are from single points in our DFT code with r²SCAN, at the same k-point, on the structures that VASP relaxed: the perfect cell's and the defect's at charges of +4, +3, +2, +1, 0, −1, −2, −3, −4, −5 and −6. The elements' energies are our DFT code's too, as the chemical potentials are. The structures, the spins, the orbitals that decide which states count and the relaxation that follows a capture are VASP's. So are r²SCAN's own gap and band edges above, and the energy by which the perfect crystal traps a carrier, which therefore compares only roughly with the energies here.", "The level (−2/−4) takes more than one electron at once, but there the charge −3 lies 0.06 eV higher, so near that a negative U isn't shown.", "At a charge of −6, one Mg atom nearby moves 3.2 Å, into the empty site, and then has 6 O at 2.03 to 2.12 Å. At a charge of −5, with one unpaired electron and 76% of the atoms' spin on one O, one Mg atom nearby moves 3.3 Å, into the empty site, and then has 6 O at 2.02 to 2.10 Å. At a charge of −4, with two unpaired electrons and 83% of the atoms' spin on three O, one Mg atom nearby moves 3.1 Å, into the empty site, and then has 6 O at 1.99 to 2.09 Å. At a charge of −2, one O atom nearby moves 1.5 Å, and then has 2 O at 1.47 Å. At a charge of −1, with one unpaired electron and 75% of the atoms' spin on four O, one O atom nearby moves 1.5 Å, and then has 2 O at 1.42 Å.", "These energies put the crystal 33 meV per atom above its competing phases of other formulas, so it is taken as level with them, which narrows the chemical potentials' range or fixes them.", "Where a closed shell's last filled and first empty orbitals lay close in energy and were at least partly localised, our DFT code relaxed it in r²SCAN both without spin and as a triplet. For the charge of +2, where they lay 0.65 eV apart, the triplet was then relaxed in VASP too, and there it lies 0.16 eV lower than the closed shell, and so takes its place. For the charge of 0, where they lay 0.29 eV apart, the triplet was then relaxed in VASP too, and there it lies 0.55 eV lower than the closed shell, and so takes its place. No state with opposed spins and no net moment was sought.", "At a charge of −4 or above, the vacancy's holes can bond the anions around it in many ways. So further starting structures brought those anions together, or moved one towards the empty site. The most promising new structures, if any, were also relaxed in r²SCAN, and count where it finds them clearly lower. A still lower one isn't ruled out. At a charge of −6 the correction for the cell's size is 6.1 eV. It takes the charge as a point, and hasn't been tested here at so high a charge, so what rests on that state is less sure than usual.", "The state at a charge of +2 came out unstable beside a stable one with an odd electron, from whose structure it wasn't started. So a lower form or spin of it may have been missed, and its energy and levels aren't settled. The state at a charge of 0 came out unstable beside a stable one with an odd electron, from whose structure it wasn't started. So a lower form or spin of it may have been missed, and its energy and levels aren't settled. That charge may be the lowest in mid-gap, so the energy there isn't settled.", "These numbers aren't settled, and are only for information. With the Fermi level at the valence-band top, the formation energy came out at 5.56 eV at a charge of +2 and 9.27 eV at 0. Counted from the valence-band top, the runs put the level (+3/−1) at 1.95 eV. In mid-gap the formation energy came out at 8.33 eV.", "O₂ is taken as no richer than at 1000 K and 1 bar, and all else is at 0 K. With the Fermi level near enough to the conduction-band bottom its energy may be below zero, and if so it would form until it had pushed the Fermi level back.", "The size correction reaches 6.1 eV, so the energy at a charge of −3, −4, −5 and −6 is less sure. By this method, the last hole at a charge of +4 is bound hardly more deeply, if at all, than one that traps itself in the perfect crystal, which gains 1.02 eV with its self-interaction avoided. So it may belong or pass to the host, and that charge may not be stable. By this method, the last electron at a charge of −6 is bound hardly more deeply, if at all, than one that traps itself in the perfect crystal, which gains 0.83 eV with its self-interaction avoided. So it may belong or pass to the host, and that charge may not be stable. Its structure at a charge of +4, +3 and 0 isn't described here, and may differ by bonds that are broken or made. Each charge's spin was chosen at a k-point that splits degenerate levels, and in PBEsol unless another came close there or a triplet was run as above, so a higher one may be the true one. At a charge of −6, −5 and −4 it has in effect become Mg on W's site beside a vacancy of Mg. No barrier to that change was calculated, so a plain vacancy may persist, with other levels. Only the nearest neighbours are listed, so longer bonds may be left out. In such a compound of W, HSE06's gap may be too wide as well as too narrow, and the levels' depths err with it. The edges' error also passes into the formation energies of charged states, and of those with a shallow or localised carrier.", "At one or more charges, the potentials at the distant atoms, on which the correction for the supercell's size is aligned, disagree among themselves. So that correction is unusually uncertain there, and the values that it's likeliest to spoil aren't given.", "At some charges this defect may be lower with a carrier that traps itself beside it, since such a trap wasn't sought at every charge. So the values that this is likeliest to change aren't given, and the others are for the structures that were found."]}, "run_times": {"this_property": ["Our DFT code, r²SCAN single point (20 atoms, 54 k-points): 12 s on 4 vCPUs (AMD EPYC).", "Our DFT code, HSE06 single point with band energies (20 atoms, 3×3×3 k-mesh, bands at 5 k-points): 60 s on 16 vCPUs (AMD EPYC).", "Our DFT code, r²SCAN single point with band energies (20 atoms, 108 k-points, bands at 4 k-points): 12 s on 4 vCPUs (AMD EPYC).", "Our DFT code, r²SCAN DFPT Γ-point phonons, permittivity and Born charges with their ground state (20 atoms, 54 k-points, further k-points of its own for the field's response): 34 s on 16 vCPUs (AMD EPYC).", "pydefect, finite-size charge corrections, 98 runs: 2 to 4 s each on 4 vCPUs, summing to 3.9 min.", "Our DFT code, r²SCAN relaxation of a supercell's atoms, to compare its spins, 4 runs (79 atoms, 1 k-point): from 35 s (2 steps) to 8.7 min (spin-polarised, 7 steps) on 4 vCPUs (Intel Xeon), summing to 14 min.", "Our DFT code, r²SCAN single point, 12 runs (1 k-point): from 23 s (79 atoms, charged cell) to 65 s (79 atoms, spin-polarised, charged cell) on 4 vCPUs (Intel Xeon), summing to 8.8 min.", "Its runs, timed or not, include those on the perfect crystal, and any on an element, but not those behind its hull of competing phases."]}}